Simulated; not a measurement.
{"formula": "CeY2PuO8", "space_group": "Pmmm", "property": "orbital make-up of the electronic states", "method": {"name": "r²SCAN+U (U = 1 eV on Ce and 1 eV on Pu), with Löwdin's projections of the states", "program": "dft", "known_error": "We haven't tested it with a U on an f shell, and without a U another choice of orbitals often changes a share by 10 to 60% of itself, and typically moves a centre by 0.1 eV, or by 0.3 for an early metal's d and 0.7 for a metal's p."}, "notes": ["The DFT code projects the states on free atoms' orbitals, made orthogonal by Löwdin's method, and our own script averages over energy, so counts and shares are approximate.", "A shell's centre is the mean energy of the middle 80% of its filled states, over all its element's atoms, and its marks are the means around their 10% and 90% points. Its count includes its share of the bonds, so a formally empty shell has one too.", "What a shell has below the lowest energy that is counted, as in the 2s bands of N, O and F, is left out, so its count can be short.", "Energies are from the valence-band top, and states are counted down to −12 eV. A shell may have gaps between its marks, so its centre is a mean and needn't be a level. Weight in a distant band can pull a mark far out, and the centre too.", "The U lowers the filled states of the shell that it acts on and raises the empty ones, so these figures depend on its size.", "In reality the 5f states of Pu are much changed by spin–orbit coupling and by correlation, which are left out, so their figures are only a rough guide.", "The shares of the highest filled and the lowest empty state are means over any states that are degenerate with them. Those within 0.3 eV can differ, since a flatter band nearby can outweigh that state.", "The rest of the states lies in shells that aren't named, such as most elements' outer s, or in no orbital, as between the atoms. Most metals' empty p shells aren't projected on, so their neighbours' counts and shares take in part of that weight.", "The d shells of Ce, Y and Pu are wide enough to take in part of the neighbours' states, so their weight in the filled states can be too high.", "These states are calculated without spin–orbit coupling, which would split Ce 4f.", "The remaining notes are on the crystal's structure and ground state.", "In our tests on UO₂, CeO₂ and CeF₃, the gap in r²SCAN+U was about 1 to 3 eV too narrow (against the measured gaps in Chen and Kaltsoyannis, J. Phys. Chem. C 126, 11426, 2022; Lukens et al., Chemical Science, 2023; and Itoh et al., Journal of Luminescence, 2009).", "r²SCAN+U can choose the wrong magnetic order, or give one to a crystal that really has none."], "caution": "The crystal's structure or ground state is in some doubt; see the notes after the results.", "values": {"filled_shells": {"Ce 5d": {"electrons_per_atom": 1.4, "centre_eV": -3.04, "lower_mark_eV": -4.2, "upper_mark_eV": -1.4}, "Ce 4f": {"electrons_per_atom": 0.8, "centre_eV": -1.43, "lower_mark_eV": -2.8, "upper_mark_eV": -0.6}, "Y 4d": {"electrons_per_atom": 1.1, "centre_eV": -2.87, "lower_mark_eV": -4.2, "upper_mark_eV": -1.1}, "Pu 6d": {"electrons_per_atom": 1.4, "centre_eV": -3.79, "lower_mark_eV": -4.5, "upper_mark_eV": -2.0}, "Pu 5f": {"electrons_per_atom": 4.6, "centre_eV": -1.96, "lower_mark_eV": -3.5, "upper_mark_eV": -0.7}, "O 2p": {"electrons_per_atom": 4.7, "centre_eV": -2.24, "lower_mark_eV": -4.0, "upper_mark_eV": -0.7}}, "shares_within_0.3_eV_of_the_valence_band_top_percent": {"O 2p": 97, "Y 4d": 1, "the rest": 1}, "shares_within_0.3_eV_of_the_conduction_band_bottom_percent": {"Pu 5f": 64, "O 2p": 27, "Ce 4f": 3, "Y 4d": 2, "Ce 5d": 1, "the rest": 3}, "shares_of_the_highest_filled_state_percent": {"O 2p": 99, "the rest": 1}, "shares_of_the_lowest_empty_state_percent": {"Pu 5f": 46, "O 2p": 36, "Ce 4f": 9, "Y 4d": 3, "the rest": 5}}, "structure": {"cell": {"a": 3.809, "b": 5.351, "c": 7.484}, "sites": [["Ce", "1a", 0, 0, 0], ["Y", "2t", 0.5, 0.5, 0.2529], ["Pu", "1c", 0, 0, 0.5], ["O", "2o", 0.5, 0.2487, 0], ["O", "2p", 0.5, 0.231, 0.5], ["O", "4u", 0, 0.2404, 0.2696]], "relaxed_in": "r²SCAN+U (U = 1 eV on Ce and 1 eV on Pu)", "starting_structure": "a calculated one from the Alexandria database"}, "ground_state": {"method": "r²SCAN+U", "program": "dft", "energy_above_hull_meV_per_atom": 65, "magnetic_order": "antiferromagnetic", "kind_of_order_is_decided_in_this_method": false}, "notes_on_the_results": {"notes": ["The remaining notes are on the crystal's structure and ground state.", "The ground state's moments on plutonium are the spins alone, without the orbital moments that spin–orbit coupling brings. The real moments on plutonium, and their order, may be quite different, or they may vanish.", "The magnetic order is undecided, since the lowest states are too close to rank with confidence.", "The gap depends on the order: in r²SCAN+U and on the same k-points, another state, with a net moment of 2.0 μB per formula unit, has a gap that is 0.19 eV narrower.", "The electrons with a U may settle in several states, and this is the lowest that a search found in this cell."]}, "run_times": {"this_property": ["r²SCAN+U single point with density of states (24 atoms, 96 k-points, 720-point k-mesh for the density of states, spin-polarised): 79 s on 16 vCPUs (Intel Xeon)."]}}